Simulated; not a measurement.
{"formula": "ErOF", "space_group": "R-3m", "property": "lattice thermal conductivity", "of": {"temperature_K": 300}, "method": {"name": "the phonons' Boltzmann equation with three-phonon, four-phonon and isotope scattering, and wave-like tunnelling between branches, on forces from r²SCAN", "program": "Our DFT code, phono3py 4.13 and FourPhonon 1.3, with our own scripts for the force constants", "known_error": "In our test of r²SCAN near 300 K on 44 crystals that are bonded in three dimensions, it lay typically 13% above single crystals' measured values and 50% above polycrystals', and one in ten was off by a factor of 2."}, "notes": ["The crystal is taken as perfectly ordered, and any mixing of its elements on one kind of site, as in a solid solution, would usually lower the conductivity, and greatly if their masses differ widely.", "The conductivity is a mean over directions, for the perfect lattice as it is at 0 K, whether or not that survives to this temperature.", "The force constants were fitted to the forces in 124 randomly displaced supercells, with Born charges found by perturbation theory in our DFT code with r²SCAN.", "The strongest bonds set the cubic forces' share, which says little of a loosely held atom.", "The carriers' medians are weighted by the heat that each mode carries, and that of the free path needn't be the product of the other two. These medians follow whichever modes still carry the heat, so more scattering can raise them.", "Branches are counted from the lowest at each wavevector.", "The phonons' mesh has 2,025 wavevectors, and a listed mode's share of the heat is that of all its equivalent wavevectors together. The modes nearest Γ also stand for the longer waves that the mesh misses, so their shares, and those of the lowest frequencies, depend on the mesh.", "Tunnelling between branches is in the conductivity, and is left out of the shares of the heat and of the medians.", "The grains' walls are taken to scatter every phonon. The values by axis within one grain have the bulk crystal's tunnelling.", "The 4f levels of Er, which scatter phonons and hold heat in a real crystal, are left out.", "Wavevectors q are in the reciprocal axes of the conventional cell.", "Our tests of these vibrations against measurement had no crystal with a partly filled 4f shell in the core.", "The remaining notes are on the crystal's structure and ground state.", "Er is calculated as trivalent, with its 4f electrons held in the core, so their moment and levels are left out. Its PAW file is pslibrary's, regenerated with an added f projector that was set by agreement with VASP.", "The gap in r²SCAN is usually too narrow, but the 4f levels that are left out, above all Pr's and Tb's, can really lie inside a wide gap, and make the real one narrower still."], "values": {"conductivity_W_per_m_K": 6.5, "conductivity_by_axis_W_per_m_K": {"a": 7.2, "b": 7.2, "c": 5.0}, "isotopically_pure_conductivity_W_per_m_K": 6.5, "conductivity_in_100_nm_grains_W_per_m_K": 4.6, "conductivity_by_axis_within_one_100_nm_grain_W_per_m_K": {"a": 5.2, "b": 5.2, "c": 3.4}, "frequency_below_which_heat_is_carried_in_100_nm_grains_cm-1": {"50%": 94, "90%": 244}, "percent_of_heat_by_the_lowest_three_branches_in_100_nm_grains": 61, "lattice_thermal_diffusivity_mm2_per_s": 2.4, "isochoric_heat_capacity_MJ_per_m3_K": 2.72, "heat_carriers": {"median_free_path_nm": 21, "median_speed_km_per_s": 2.8, "median_lifetime_ps": 7.4, "percent_of_heat_capacity_that_carries_half_the_heat": 1.3}, "frequency_below_which_heat_is_carried_cm-1": {"50%": 69, "90%": 195}, "percent_of_heat_by_frequency_cm-1": {"0 to 50": 36, "50 to 100": 29, "100 to 150": 17, "150 to 200": 8, "200 to 250": 3, "250 to 300": 1, "300 to 350": 2, "over 350": 3}, "percent_of_heat_by_branch": {"1": 23, "2": 25, "3": 24, "4": 7, "5": 9, "6": 3, "7 to 18": 10}, "modes_that_carry_the_most_heat": [{"branch": 3, "at": "q = (1/15, 0, 0)", "equivalent_wavevectors": 6, "frequency_cm-1": 37, "speed_km_per_s": 5.5, "lifetime_ps": 44, "percent_of_heat": 6.7}, {"branch": 1, "at": "q = (1/15, 0, 0)", "equivalent_wavevectors": 6, "frequency_cm-1": 20, "speed_km_per_s": 3.1, "lifetime_ps": 89, "percent_of_heat": 4.1}, {"branch": 2, "at": "q = (1/15, 0, 0)", "equivalent_wavevectors": 6, "frequency_cm-1": 21, "speed_km_per_s": 3.3, "lifetime_ps": 53, "percent_of_heat": 2.9}, {"branch": 3, "at": "q = (1/15, 0, 1/3)", "equivalent_wavevectors": 6, "frequency_cm-1": 53, "speed_km_per_s": 5.5, "lifetime_ps": 21, "percent_of_heat": 2.6}, {"branch": 2, "at": "q = (0, 1/15, 1/3)", "equivalent_wavevectors": 6, "frequency_cm-1": 31, "speed_km_per_s": 3.2, "lifetime_ps": 49, "percent_of_heat": 2.1}, {"branch": 1, "at": "q = (0, 1/15, 1/3)", "equivalent_wavevectors": 6, "frequency_cm-1": 26, "speed_km_per_s": 3.1, "lifetime_ps": 42, "percent_of_heat": 1.7}, {"branch": 2, "at": "q = (1/15, 1/15, 1/3)", "equivalent_wavevectors": 12, "frequency_cm-1": 40, "speed_km_per_s": 3.4, "lifetime_ps": 22, "percent_of_heat": 1.7}, {"branch": 3, "at": "q = (1/15, 1/15, 1/3)", "equivalent_wavevectors": 12, "frequency_cm-1": 71, "speed_km_per_s": 5.0, "lifetime_ps": 9.7, "percent_of_heat": 1.6}], "heat_capacity_weighted_anharmonic_linewidth_percent_of_frequency": 3.0, "cubic_forces_at_classical_thermal_displacements_percent_of_harmonic": 15, "four_phonon_percent_of_heat_carrying_phonons_scattering": 5, "tunnelling_percent_of_conductivity": 5}, "structure": {"cell": {"a": 3.745, "c": 18.623}, "sites": [["Er", "6c", 0, 0, 0.2416], ["O", "6c", 0, 0, 0.1212], ["F", "6c", 0, 0, 0.3695]], "relaxed_in": "r²SCAN", "starting_structure": "a calculated one from the Materials Project"}, "ground_state": {"method": "r²SCAN", "program": "our DFT code", "energy_above_hull_meV_per_atom": 0, "magnetic_order_without_4f_moments": "none"}, "notes_on_the_results": {"notes": ["The conductivity would be 6% higher without four-phonon scattering, and unchanged in the relaxation-time approximation.", "Our own correction for the longest sound waves, which phono3py's mesh samples poorly, gives 11% of the conductivity.", "Tunnelling isn't calculated again for the mean values without four-phonon scattering, with one isotope of each element and in grains, but is held at 0.34 W/(m K).", "By the fitted force constants, the lowest optical mode at Γ is 104 cm⁻¹, moving the atoms mostly perpendicular to c, with 98% of its kinetic energy on Er; and the lowest mode of the waves that double the cell, at q = (0, 0, 3/2), is 61 cm⁻¹, moving the atoms mostly perpendicular to c, with 92% of its kinetic energy on Er.", "A separate calculation of its harmonic spectrum, by frozen waves, found no imaginary mode at its own wavevectors."]}, "run_times": {"this_property": ["Drawing of randomly displaced supercells: 1 s on 4 vCPUs (Intel Xeon).", "Our DFT code, r²SCAN single point, 128 runs: from 4 s (18 atoms, 2×2×2 k-mesh) to 21 s (30 atoms, 16 k-points) on 4 vCPUs (AMD EPYC), summing to 24 min.", "Our DFT code, r²SCAN DFPT permittivity and Born charges with their ground state (6 atoms, 108 k-points): 27 s on 4 vCPUs (AMD EPYC).", "phono3py and FourPhonon, phonon Boltzmann transport with three-phonon scattering and randomly sampled four-phonon processes, after a fit of force constants to given forces (6 atoms, 2,025 three-phonon q-points): 2.5 min on 16 vCPUs (AMD EPYC).", "Together these used 2.3 vCPU-hours."]}}